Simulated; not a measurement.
{"material": "P6₃/mmc Er(0001) on Pm-3m NiAl(111)", "family": "joints between two conductors", "design": {"substrate": "NiAl", "film": "Er", "fit": 1}, "method": "One abrupt interface between two stoichiometric slabs in vacuum, at 0 K, with the film strained to the substrate. Indices are on the axes of each space group's standard setting. Each crystal was relaxed beforehand in r²SCAN+rVV10 in VASP. The learned potential PET-MAD ranked its faces and endings, and with D3 chose the arrangement, and but for magnetic metals and some other magnets set the film's thinning and inner displacements and each slab's far face, which DFT holds as they are. r²SCAN+rVV10 in our DFT code (PAW, 480 eV, dipole correction) relaxed up to 6 Å on each side of the interface, and the same atoms of each slab alone, for up to three pairs of endings. The values are those of the pair with the highest work of separation less the cost of its two cuts, which is the potential's less what the bare slabs gain in DFT.", "check_against_measurements": {"summary": "The works were compared with published values for 30 pairs. The 6 pairs of solid elements, whose values rest on estimated surface energies, were 0.27 J/m² off (root mean square), but the 24 of a metal on a carbide, nitride or boride, mostly measured as liquid drops and then raised by 28% (the median by which the solid metals' calculated surface energies exceed their liquids' measured surface tensions), were 1.3 J/m² too high on average, and their differences hardly beat predicting none (1.15 against 1.26 J/m²). The work functions of 41 faces, nearly all of elements, were 0.31 eV off, and 0.11 eV too low on average. Works between other compounds, and the distance, are unchecked. About a fifth of the library was added after this comparison: most of its magnets, ordered alloys and semimetals, every crystal of over 24 atoms, and those with Pr, Nd or a noble gas.", "properties": {"work of separation": {"bar": "missed, with an error in a change of 1.18 J/m², against a bar of 0.45 and 1.44 for predicting no change", "least_change_taken_as_resolved": "1.45 J/m²"}, "contact potential": {"bar": "missed, with an error in a change of 0.41 eV, against a bar of 0.30 and 0.82 for predicting no change", "least_change_taken_as_resolved": "0.45 eV"}}}, "known_limit": "Where our DFT code holds a lanthanide's 4f shell in the core, it uses pslibrary's PAW files with an added f projector. That projector was set by agreement with VASP, so a repeat in VASP isn't wholly independent.", "warnings": ["The 4f electrons of Er are held in the core, as for a trivalent atom, by pslibrary's PAW files with an added f projector that was set by agreement with VASP.", "Nothing tests how far the two crystals would react in time, or whether this interface could be grown. Other faces, endings or oxygen contents can give very different values."], "substrate": {"formula": "NiAl", "space_group": "Pm-3m", "lattice_lengths_A": [2.857, 2.857, 2.857], "face": "(111)", "cells_in_the_ending": 1, "outer_planes_before_relaxing": "Ni, Al at 0.8 Å, Ni at 1.6 Å, Al at 2.5 Å", "on_the_relaxed_bare_face": "each element's outermost atom lies at a depth of 0.0 Å for Ni and 0.5 Å for Al", "bare_work_function_eV": 4.42}, "film": {"formula": "Er", "space_group": "P6_3/mmc", "lattice_lengths_A": [3.568, 3.568, 5.516], "face": "(0001)", "cells_in_the_ending": 1, "outer_planes_before_relaxing": "Er, Er at 2.8 Å", "note": "The lattice lengths are the unstrained crystal's, and the bare levels the strained film's.", "bare_work_function_eV": 3.39}, "fit": "9 cells of Er(0001) on 7 of NiAl(111), with [2-1-10] along [2-31], in 99.0 Å² and 143 atoms; the film is strained by −0.1% and −0.1% in the plane and +0.2% along its normal", "values": {"work_of_separation_J_per_m2": 3.72, "shortest_distance_across_A": 2.47, "contact_potential_eV": -1.03}, "standard_errors": {}, "definitions": {"work_of_separation_J_per_m2": "The energy to part the interface into two relaxed slabs, with the film still strained.", "shortest_distance_across_A": "The shortest distance between an atom of the substrate and one of the film.", "contact_potential_eV": "The film's work function less the substrate's, on the bare faces that join."}, "search": ["the learned potential PET-MAD, with D3's dispersion, relaxed 32 placings of 2 pairs of endings, and has a work of separation of 3.64 J/m² for this one", "NiAl ends, before relaxing and in one cell of its face, in Ni, Al at 0.8 Å, Ni at 1.6 Å, Al at 2.5 Å", "Er ends, before relaxing and in one cell of its face, in Er, Er at 2.8 Å", "the potential has no spin, and was given Y in place of Er"], "other_endings": ["in the same DFT with NiAl ending in Al, Ni at 0.8 Å, Al at 1.6 Å, Ni at 2.5 Å, which ranks 0.60 J/m² behind: contact potential −0.87 eV and work of separation 3.11 J/m², with a bare work function of 4.26 eV for NiAl and Er–Al nearest across (its joined cell's furthest atom, of Er, moved 1.06 Å)"], "bonding": "shortest distance across 2.47 Å (Er–Ni, the film's atom first); contacts within 1.17 times their covalent radii and 0.7 Å of both atoms' shortest: Er–Ni 27.3 per nm² at 2.47–3.32 Å, Er–Al 15.2 per nm² at 2.91–3.22 Å", "structure": {"cell_A": [[-2.02, 10.498, 0.0], [-8.082, -6.999, 0.0], [0.0, 0.0, 38.4]], "symbols": "Al Ni Al Ni Al Ni Al Ni Al Ni Al Ni Al Ni Al Ni Al Ni Al Ni Al Ni Al Ni Al Ni Al Ni Al Ni Al Ni Al Ni Al Ni Al Ni Al Ni Al Ni Al Ni Al Ni Al Ni Al Ni Al Ni Al Ni Al Ni Al Ni Al Ni Al Ni Al Ni Al Ni Al Ni Al Ni Al Ni Al Ni Al Ni Al Ni Al Ni Al Ni Al Ni Al Ni Al Ni Al Ni Al Ni Al Ni Al Ni Al Ni Er Er Er Er Er Er Er Er Er Er Er Er Er Er Er Er Er Er Er Er Er Er Er Er Er Er Er Er Er Er Er Er Er Er Er Er Er Er Er Er Er Er Er Er Er", "substrate_atoms": 98, "positions_from_the_learned_potential_A": [[-4.04, -2.33, 7.24], [-6.06, -3.5, 8.04], [-6.06, -1.17, 8.74], [-4.04, -2.34, 9.67], [-6.06, -3.5, 10.47], [-6.06, -1.17, 11.28], [-4.04, -2.33, 12.12], [-6.06, -3.5, 12.93], [-6.06, -1.17, 13.77], [-4.04, -2.33, 14.58], [-6.06, -3.5, 15.39], [-6.07, -1.17, 16.27], [-4.04, -2.33, 17.07], [-6.03, -3.7, 17.77], [-6.06, 1.17, 7.24], [-8.08, -0.0, 8.04], [-8.09, 2.33, 8.74], [-6.07, 1.16, 9.67], [-8.08, -0.0, 10.47], [-8.08, 2.33, 11.28], [-6.06, 1.16, 12.12], [-8.08, 0.0, 12.93], [-8.08, 2.33, 13.77], [-6.06, 1.18, 14.56], [-8.07, -0.01, 15.4], [-8.08, 2.33, 16.26], [-6.09, 1.24, 17.02], [-8.03, -0.04, 17.83], [-2.02, 1.17, 7.24], [-4.04, -0.0, 8.04], [-4.04, 2.33, 8.74], [-2.02, 1.16, 9.67], [-4.04, -0.0, 10.47], [-4.04, 2.33, 11.28], [-2.02, 1.16, 12.12], [-4.04, -0.0, 12.93], [-4.04, 2.33, 13.75], [-2.02, 1.16, 14.57], [-4.04, -0.0, 15.39], [-4.04, 2.36, 16.22], [-2.07, 1.15, 17.08], [-4.23, 0.07, 17.77], [-4.04, 4.66, 7.24], [-6.06, 3.5, 8.04], [-6.06, 5.83, 8.74], [-4.04, 4.66, 9.67], [-6.06, 3.5, 10.47], [-6.06, 5.83, 11.28], [-4.04, 4.66, 12.12], [-6.07, 3.5, 12.93], [-6.07, 5.83, 13.77], [-4.05, 4.67, 14.57], [-6.06, 3.52, 15.4], [-6.06, 5.83, 16.26], [-4.03, 4.72, 17.08], [-6.05, 3.56, 17.84], [-8.09, 4.66, 7.24], [-0.0, -0.0, 8.04], [-8.09, -4.67, 8.74], [-8.09, 4.66, 9.67], [-2.02, 10.5, 10.47], [-8.08, -4.67, 11.28], [-8.08, 4.66, 12.12], [-2.02, 10.49, 12.93], [-8.08, -4.67, 13.75], [-8.1, 4.66, 14.57], [-0.02, -0.01, 15.4], [-8.1, -4.68, 16.21], [-8.13, 4.59, 17.03], [-0.07, -0.02, 17.84], [-8.09, -2.33, 7.24], [-2.02, 3.5, 8.04], [-2.02, 5.83, 8.74], [-8.09, -2.34, 9.67], [-2.02, 3.5, 10.47], [-2.02, 5.83, 11.28], [-8.08, -2.33, 12.12], [-2.02, 3.5, 12.9], [-2.02, 5.83, 13.75], [-8.07, -2.33, 14.57], [-2.02, 3.5, 15.32], [-2.0, 5.82, 16.21], [-8.04, -2.37, 17.08], [-2.02, 3.5, 17.66], [-2.02, 8.16, 7.24], [-4.04, 7.0, 8.04], [-2.02, -1.17, 8.74], [-2.02, 8.16, 9.67], [-4.04, 7.0, 10.47], [-2.02, -1.17, 11.28], [-2.02, 8.16, 12.12], [-4.04, 7.0, 12.93], [-2.02, -1.17, 13.77], [-2.01, 8.15, 14.57], [-4.04, 7.0, 15.39], [-2.02, -1.16, 16.26], [-1.94, 8.16, 17.02], [-3.89, 7.13, 17.77], [-6.74, 0.78, 31.16], [-8.09, 2.34, 28.39], [-6.74, 0.79, 25.5], [-8.09, 2.34, 22.82], [-6.64, 1.16, 19.91], [-7.42, 4.28, 31.16], [-6.74, -4.66, 28.39], [-7.42, 4.29, 25.5], [-6.68, -4.54, 22.64], [-7.78, 4.17, 19.92], [-6.07, -2.72, 31.16], [-7.41, -1.16, 28.39], [-6.07, -2.71, 25.5], [-7.55, -1.11, 22.55], [-6.04, -1.75, 19.37], [-4.05, 3.11, 31.16], [-5.39, 4.68, 28.39], [-4.05, 3.12, 25.5], [-5.37, 4.54, 22.56], [-3.9, 2.55, 19.31], [-4.72, 6.61, 31.16], [-4.05, -2.32, 28.39], [-4.72, 6.62, 25.5], [-4.05, -2.32, 22.52], [-5.57, 6.16, 19.38], [-3.37, -0.39, 31.16], [-4.72, 1.18, 28.39], [-3.38, -0.38, 25.5], [-4.66, 1.08, 22.65], [-2.54, -0.9, 19.37], [-1.35, 5.44, 31.16], [-2.7, 7.01, 28.39], [-1.36, 5.45, 25.5], [-2.83, 7.01, 22.64], [-1.91, 5.61, 19.31], [-2.03, 8.94, 31.16], [-1.35, 0.01, 28.39], [-2.03, 8.95, 25.5], [-1.25, 0.1, 22.55], [-1.75, 8.67, 19.92], [-0.68, 1.94, 31.16], [-2.03, 3.51, 28.39], [-0.68, 1.96, 25.5], [-2.03, 3.51, 22.53], [-8.34, -4.65, 19.31]], "relaxed_positions_A": [[-4.04, -2.33, 7.24], [-6.06, -3.5, 8.04], [-6.06, -1.17, 8.74], [-4.04, -2.34, 9.67], [-6.06, -3.5, 10.47], [-6.06, -1.17, 11.28], [-4.04, -2.33, 12.12], [-6.06, -3.5, 12.95], [-6.05, -1.17, 13.78], [-4.03, -2.33, 14.62], [-6.06, -3.5, 15.41], [-6.06, -1.17, 16.29], [-4.03, -2.33, 17.1], [-6.0, -3.73, 17.8], [-6.06, 1.17, 7.24], [-8.08, -0.0, 8.04], [-8.09, 2.33, 8.74], [-6.07, 1.16, 9.67], [-8.08, -0.0, 10.47], [-8.08, 2.33, 11.28], [-6.06, 1.16, 12.12], [-8.07, -0.0, 12.95], [-8.08, 2.33, 13.77], [-6.05, 1.19, 14.58], [-8.05, -0.01, 15.41], [-8.08, 2.33, 16.25], [-6.09, 1.27, 17.04], [-8.0, -0.07, 17.84], [-2.02, 1.17, 7.24], [-4.04, -0.0, 8.04], [-4.04, 2.33, 8.74], [-2.02, 1.16, 9.67], [-4.04, -0.0, 10.47], [-4.04, 2.33, 11.28], [-2.02, 1.16, 12.12], [-4.03, 0.0, 12.95], [-4.04, 2.33, 13.75], [-2.02, 1.16, 14.59], [-4.04, 0.0, 15.41], [-4.04, 2.37, 16.22], [-2.09, 1.15, 17.09], [-4.25, 0.07, 17.8], [-4.04, 4.66, 7.24], [-6.06, 3.5, 8.04], [-6.06, 5.83, 8.74], [-4.04, 4.66, 9.67], [-6.06, 3.5, 10.47], [-6.06, 5.83, 11.28], [-4.04, 4.66, 12.12], [-6.06, 3.5, 12.95], [-6.06, 5.84, 13.78], [-4.04, 4.67, 14.6], [-6.06, 3.52, 15.4], [-6.06, 5.82, 16.29], [-4.01, 4.74, 17.1], [-6.04, 3.59, 17.83], [-8.09, 4.66, 7.24], [-0.0, -0.0, 8.04], [-8.09, -4.67, 8.74], [-8.09, 4.66, 9.67], [-2.02, 10.5, 10.47], [-8.08, -4.67, 11.28], [-8.08, 4.66, 12.12], [-2.02, 10.49, 12.95], [-8.08, -4.67, 13.75], [-8.1, 4.67, 14.58], [-0.02, -0.02, 15.41], [-8.11, -4.69, 16.23], [-8.15, 4.58, 17.04], [-0.08, -0.04, 17.84], [-8.09, -2.33, 7.24], [-2.02, 3.5, 8.04], [-2.02, 5.83, 8.74], [-8.09, -2.34, 9.67], [-2.02, 3.5, 10.47], [-2.02, 5.83, 11.28], [-8.08, -2.33, 12.12], [-2.02, 3.5, 12.92], [-2.01, 5.83, 13.75], [-8.06, -2.33, 14.6], [-2.01, 3.5, 15.34], [-1.98, 5.81, 16.23], [-8.02, -2.4, 17.09], [-2.01, 3.49, 17.69], [-2.02, 8.16, 7.24], [-4.04, 7.0, 8.04], [-2.02, -1.17, 8.74], [-2.02, 8.16, 9.67], [-4.04, 7.0, 10.47], [-2.02, -1.17, 11.28], [-2.02, 8.16, 12.12], [-4.04, 6.99, 12.95], [-2.02, -1.18, 13.78], [-2.0, 8.15, 14.59], [-4.03, 7.0, 15.41], [-2.01, -1.17, 16.3], [-1.91, 8.14, 17.04], [-3.86, 7.15, 17.8], [-6.73, 0.77, 30.91], [-8.08, 2.34, 28.14], [-6.73, 0.79, 25.25], [-8.08, 2.34, 22.63], [-6.71, 1.06, 19.87], [-7.4, 4.27, 30.91], [-6.73, -4.66, 28.14], [-7.4, 4.29, 25.25], [-6.66, -4.53, 22.49], [-7.66, 4.15, 19.87], [-6.06, -2.73, 30.91], [-7.4, -1.16, 28.14], [-6.06, -2.71, 25.25], [-7.56, -1.11, 22.45], [-6.02, -1.85, 19.41], [-4.04, 3.11, 30.91], [-5.38, 4.67, 28.14], [-4.04, 3.12, 25.25], [-5.35, 4.53, 22.47], [-3.94, 2.58, 19.3], [-4.71, 6.61, 30.91], [-4.03, -2.32, 28.14], [-4.71, 6.62, 25.25], [-4.04, -2.33, 22.46], [-5.48, 6.21, 19.41], [-3.36, -0.39, 30.91], [-4.71, 1.17, 28.14], [-3.36, -0.38, 25.25], [-4.65, 1.04, 22.49], [-2.62, -0.85, 19.42], [-1.34, 5.44, 30.91], [-2.69, 7.01, 28.14], [-1.34, 5.45, 25.25], [-2.84, 7.01, 22.5], [-1.85, 5.62, 19.3], [-2.02, 8.94, 30.91], [-1.34, 0.01, 28.14], [-2.02, 8.95, 25.25], [-1.23, 0.11, 22.46], [-1.78, 8.77, 19.88], [-0.67, 1.94, 30.91], [-2.01, 3.51, 28.14], [-0.67, 1.95, 25.25], [-2.02, 3.51, 22.38], [-8.34, -4.7, 19.3]], "largest_force_eV_per_A": 0.058}, "run_times": ["structure search with the learned potential PET-MAD and D3 (143 atoms): 249 s on 16 vCPUs (AMD EPYC).", "r²SCAN+rVV10 relaxation of a slab in our DFT code, 5 runs (45 to 143 atoms): 92 to 914 s each on 16 vCPUs (Intel Xeon).", "r²SCAN+rVV10 single point of a slab in our DFT code, 5 runs (45 to 143 atoms): 138 to 1,101 s each on 16 vCPUs (Intel Xeon)."]}